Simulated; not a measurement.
{"formula": "SrBi2Ta2O9", "space_group": "Cmc2_1", "property": "relaxed structure and formation energy", "method": {"name": "r²SCAN+rVV10", "program": "dft", "known_error": "On layered crystals in our tests, it missed measured formation enthalpies by 0.08 eV per atom and volumes by 1.9% on average. Its competing phases and elements may have used one too. Put on one zero, their energies agreed within 0.13 meV per atom in nine of ten, but about one magnetic run in fifty ended in another state."}, "notes": ["A learned potential took the relaxation's first steps, and DFT finished it. No distortion of lower symmetry was looked for, except any that an order of spins or orbitals brings, so the crystal may be unstable against one.", "The values with spin–orbit coupling rest on a further run, with no atom moved. All the others leave it out. In our tests on four compounds of Pb, formation energies lay 0.12 eV per atom below measured enthalpies on average without the coupling, and 0.03 below with it.", "The hull is built from a list of measured and predicted phases of these elements, in the same method. Most of those were relaxed by a learned potential and then loosely by DFT, which in a few left the potential's cell as it was.", "In our tests the cohesive energies of 22 transition metals missed by 0.4 eV per atom on average, and a compound carries its elements' errors in proportion.", "Without spin–orbit coupling, which lowers free atoms of Tl, Pb, Bi and Po, the cohesive energy is too high.", "A label such as O1 counts that element's sites, in the structure's order.", "A crystal with this formula and space group has been made, but this one began from another, predicted structure, and needn't have the same arrangement of atoms.", "Without spin–orbit coupling, a wide gap in r²SCAN+rVV10 of an oxide of Bi is typically within about 10% of the measured edge of absorption.", "With spin–orbit coupling a gap in r²SCAN+rVV10 is usually too narrow, so it needn't be nearer the real one than the gap without."], "values": {"formation_energy_eV_per_atom": -2.539, "energy_above_hull_meV_per_atom": 120, "cohesive_energy_eV_per_atom": 6.06, "band_gap_eV": 2.67, "gap_is_direct": false, "least_direct_gap_eV": 2.71, "density_g_per_cm3": 7.35, "volume_Å3_per_atom": 16.33, "magnetic_order": "none", "formation_energy_with_spin_orbit_eV_per_atom": -2.482, "band_gap_with_spin_orbit_eV": 2.4, "least_direct_gap_with_spin_orbit_eV": 2.44, "dimensions_of_bonding": 2, "is_polar": true, "nearest_neighbours_Å": {"Ta–O": 1.9, "Bi–O": 2.05, "Sr–O": 2.51}, "neighbours": {"Sr": "12 O at 2.51 to 3.02 Å [SrO₁₂ cuboctahedron]", "Bi": "4 O (3 at 2.05 to 2.12 and 1 at 2.88 Å) [BiO₃ trigonal pyramid]", "Ta": "6 O at 1.90 to 2.09 Å [TaO₆ octahedron, uneven bonds, angles 83 to 99°]", "O1": "2 Ta at 2.09 Å (166° apart) and 4 Sr at 2.51 to 3.02 Å", "O2 and O3": "2 Ta at 1.96 to 1.98 Å (156 to 179° apart) and 2 Sr at 2.58 to 2.83 Å", "O4": "1 Ta at 1.90 Å and 1 Bi at 2.05 Å (Ta–O–Bi 158°)", "O5": "3 Bi (1 at 2.10, 1 at 2.12 and 1 at 2.88 Å, the nearest two 125° apart)"}, "shortest_distances_of_other_pairs_Å": {"Sr–Ta": 3.45, "Bi–Bi": 3.74, "Sr–Sr": 3.87, "Ta–Ta": 3.88, "Bi–Ta": 3.88}, "lowest_mixture_of_other_formulas": [{"formula": "Bi4Ta2O11", "space_group": "P-1", "share_of_atoms": 0.607, "formation_energy_eV_per_atom": -2.154, "structure_is_from": "the Materials Project"}, {"formula": "Sr2Ta2O7", "space_group": "Cmc2_1", "share_of_atoms": 0.393, "formation_energy_eV_per_atom": -3.378, "structure_is_from": "the Materials Project"}], "energy_above_that_mixture_meV_per_atom": 95}, "measured": ["Measured: band gap 3.94 eV (photoconductivity).", "Measured: density 8.801 g/cm³ (from XRD lattice parameters).", "Measured: density 8.785 g/cm³ (orthorhombic layered perovskite, theoretical density from lattice constants).", "Measured: volume 13.63 Å³/atom (diffraction).", "Measured: volume 13.64 Å³/atom (diffraction).", "Measured: volume 14.20 Å³/atom (diffraction)."], "structure": {"cell": {"a": 30.001, "b": 5.529, "c": 5.512}, "sites": [["Sr", "4a", 0, 0.2452, 0], ["Bi", "8b", 0.1978, 0.2712, 0.4362], ["Ta", "8b", 0.0691, 0.2536, 0.4998], ["O", "4a", 0, 0.2088, 0.4981], ["O", "8b", 0.0556, 0.499, 0.7497], ["O", "8b", 0.0685, 0.0012, 0.2477], ["O", "8b", 0.131, 0.3241, 0.4983], ["O", "8b", 0.2154, 0.39, 0.7851]], "relaxed_in": "r²SCAN+rVV10", "before_relaxation": {"source": "a calculated one from the Alexandria database", "space_group": "Cmc2_1", "cell": {"a": 30.511, "b": 5.611, "c": 5.598}, "sites": [["Sr", "4a", 0, 0.2459, 0], ["Bi", "8b", 0.1983, 0.2726, 0.461], ["Ta", "8b", 0.0684, 0.252, 0.4998], ["O", "4a", 0, 0.2143, 0.4988], ["O", "8b", 0.0566, 0.4994, 0.7499], ["O", "8b", 0.0669, 0.0006, 0.2485], ["O", "8b", 0.1304, 0.3045, 0.4993], ["O", "8b", 0.2149, 0.384, 0.8149]]}}, "notes_on_the_results": {"notes": ["Through its 12 O, Sr shares faces with 4 Sr and 8 Ta, and corners with 4 Sr. Through its 4 O, Bi shares corners with 6 Bi (Bi–O–Bi 113 to 125°) and 1 Ta. Through its 6 O, Ta shares faces with 4 Sr, and corners with 1 Bi and 5 Ta (Ta–O–Ta 156 to 179°).", "The strongest bonds, judged by their lengths, form layers, and the shortest contact between those is Bi–O at 2.88 Å.", "The formation energy is relative to fcc Sr (ferromagnetic in r²SCAN+rVV10, unlike the real metal; the moments lower that metal by about 8 meV per Sr atom), rhombohedral Bi, bcc Ta and O₂ molecules.", "The crystal lies 120 meV per atom above another structure of this formula, a measured one (COD 1525918) in space group Cmc2_1 too but with its atoms arranged differently. That structure has a formation energy of −2.659 eV per atom and 13.6 Å³ per atom, and is listed with 28 atoms in its primitive cell. On its own mesh of k-points, that structure's gap is 3.0 eV in r²SCAN+rVV10.", "No moments survive from a start with parallel spins.", "The band gap is indirect, from Γ to a point near k = (0, 0.44, 0.36). The least direct gap lies at a point near k = (0, 0.44, 0.36). Here k is in the reciprocal axes of the conventional cell."]}, "run_times": {"relaxation_and_ground_state": ["The learned potential PET-MAD, first guess at the structure, which DFT may not use (28 atoms): 17 s on 4 vCPUs (AMD EPYC).", "r²SCAN+rVV10 single point (28 atoms, 20 k-points, spin-polarised): 17 s on 16 vCPUs (AMD EPYC).", "r²SCAN+rVV10 single point (28 atoms, 24 k-points): 24 s on 4 vCPUs (AMD EPYC).", "r²SCAN+rVV10 relaxation, 2 runs (28 atoms): 23 s (96 k-points, 2 steps) and 27 s (20 k-points, 9 steps) on 16 vCPUs (AMD EPYC).", "r²SCAN+rVV10 single point with band energies, 3 runs (28 atoms, 20 k-points): from 26 s (bands at 39 k-points) to 29 s (bands at 48 k-points) on 16 vCPUs (AMD EPYC), summing to 81 s.", "r²SCAN+rVV10+SOC single point with band energies, 2 runs (28 atoms, 24 k-points): 39 s (bands at 11 k-points) and 69 s (with a search for the band edges over many further k-points) on 16 vCPUs (AMD EPYC).", "Together these used 71 vCPU-minutes."]}}